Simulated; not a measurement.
{"formula": "Hg2Cd2ZnTe5", "space_group": "I-4m2", "property": "surface energy and band edges", "of": {"face": "(1 0 0)", "termination": "Hg2Cd2ZnTe5, with Hg2Cd2ZnTe5 at 2.27 Å beneath it as cut"}, "method": {"name": "r²SCAN+rVV10 on a slab, with HSE06 for the band edges that are marked so", "program": "dft", "known_error": "In our tests on ten faces, ionisation energies were on average 0.4 eV off in HSE06 and 0.8 in r²SCAN, and up to 1.1 and 1.7 too low (MgO), and seven faces' affinities 0.3 and 0.4 eV off on average, and up to 0.9 and 1.2; the surface energy is untested."}, "notes": ["The cut breaks 2.7 Cd–Te (2.81 to 2.82 Å), 2.7 Hg–Te (2.81 to 2.82 Å) and 1.4 Zn–Te (2.67 Å) bonds per nm², for the two new faces together.", "The slab is bare and stoichiometric. A learned potential (PET-OMat) chose its cut and starting positions, from which r²SCAN+rVV10 relaxed it, with its middle held. A reconstruction may have been missed.", "The remaining notes are on the crystal's structure and ground state.", "The ground state's two gaps alone don't show whether spin–orbit coupling has inverted the bands.", "With spin–orbit coupling a gap in r²SCAN+rVV10 is usually too narrow, unless the bands are inverted, so it needn't be nearer the real one than the gap without."], "caution": "Some of these results are doubtful; see the notes after them.", "values": {"surface_energy_J_per_m2": 0.33, "ionisation_energy_eV": 5.22, "electron_affinity_eV": 4.76, "ionisation_energy_hse06_eV": 5.43, "electron_affinity_hse06_eV": 4.56, "gap_at_face_eV": 0.46, "tensile_surface_stress_averaged_over_directions_N_per_m": 0.4, "outer_atoms_move_out_from_slab_middle_A": {"Te": {"least": 0.04, "greatest": 0.35}, "Zn": -0.64, "Hg": -0.56, "Cd": {"least": -0.66, "greatest": -0.56}}}, "structure": {"cell": {"a": 4.536, "c": 32.356}, "sites": [["Hg", "4e", 0, 0, 0.1985], ["Cd", "4e", 0, 0, 0.4046], ["Zn", "2a", 0, 0, 0], ["Te", "2c", 0, 0.5, 0.25], ["Te", "4f", 0, 0.5, 0.0438], ["Te", "4f", 0, 0.5, 0.6467]], "relaxed_in": "r²SCAN+rVV10", "starting_structure": "a calculated one, made by putting other elements into a structure from the Materials Project or the Crystallography Open Database and relaxing it with the learned potential PET-OMat", "slab": {"atoms": 80, "thickness_A": 18.1, "surface_cell": {"a": 4.54, "b": 32.36, "gamma": 90.0}}}, "ground_state": {"method": "r²SCAN+rVV10", "program": "dft", "energy_above_hull_meV_per_atom": 11, "magnetic_order": "none"}, "notes_on_the_results": {"notes": ["The values leave out spin–orbit coupling, which takes the crystal's gap from 0.46 to 0.22 eV, and can move both band edges. If it inverts the bands, the real face may have states that cross the gap.", "The remaining notes are on the crystal's structure and ground state.", "In r²SCAN+rVV10, a gap as narrow as this crystal's is often half the real one, or less."]}, "run_times": {"this_property": ["The learned potential PET-OMat, first guess at the structure, which DFT may not use (10 atoms): 8 s on 4 vCPUs (AMD EPYC).", "The learned potential PET-OMat, screening and relaxations of candidate slabs, 4 runs (at most 128 atoms): from 45 s (1 face) to 5.9 min (14 faces) on 16 vCPUs, summing to 8.7 min.", "r²SCAN+rVV10 single point, 13 runs: from 26 s (50 atoms, 3 k-points, cell with vacuum) to 3.8 min (50 atoms, 48 k-points, cell with vacuum) on 16 vCPUs (AMD EPYC), summing to 21 min.", "r²SCAN+rVV10 single point (20 atoms, 9 k-points, cell with vacuum): 33 s on 4 vCPUs (AMD EPYC).", "r²SCAN+rVV10 single point, 5 runs: from 46 s (10 atoms, 150 k-points) to 2.0 min (50 atoms, 7 k-points, cell with vacuum) on 4 vCPUs, summing to 6.3 min.", "r²SCAN+rVV10 single point (20 atoms, 25 k-points, cell with vacuum): 21 s on 16 vCPUs (AMD EPYC).", "r²SCAN+rVV10 single point (50 atoms, 10 k-points, cell with vacuum): 5 s on one H100 GPU.", "r²SCAN+rVV10 relaxation in a fixed cell (20 atoms, 16 k-points, cell with vacuum, 4 steps): 1.7 min on 4 vCPUs (Intel Xeon 6975P-C).", "r²SCAN+rVV10 relaxation in a fixed cell, 2 runs (50 atoms, cell with vacuum): 6 s (5 k-points, 4 steps) and 6 s (4 k-points, 6 steps) on one H100 GPU.", "r²SCAN+rVV10 relaxation in a fixed cell, 3 runs (cell with vacuum): from 62 s (40 atoms, 16 k-points, 5 steps) to 2.5 min (80 atoms, 5 k-points, 6 steps) on 16 vCPUs (AMD EPYC), summing to 5.8 min.", "r²SCAN+rVV10 single point with band energies, 3 runs (cell with vacuum): from 60 s (40 atoms, 25 k-points, bands at 13 k-points) to 4.9 min (80 atoms, 10 k-points, bands at 10 k-points) on 16 vCPUs (AMD EPYC), summing to 10 min.", "r²SCAN+rVV10 single point with band energies, 2 runs (10 atoms, bands at 1 k-point): 12 s (49 k-points) and 14 s (81 k-points) on 4 vCPUs (AMD EPYC).", "HSE06 single point with band energies (10 atoms, 49 k-points, bands at 1 k-point): 37 s on 16 vCPUs (AMD EPYC).", "HSE06 single point, 3 runs (cell with vacuum): from 70 s (20 atoms, 9 k-points) to 4.6 min (50 atoms, 4 k-points) on 16 vCPUs (AMD EPYC), summing to 10 min.", "Together these used 16 vCPU-hours and 17 s of an H100.", "These runs were for 5 cuts of its faces together."]}}